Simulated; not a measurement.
{"formula": "BaCaGe", "space_group": "Pnma", "property": "large polarons", "method": {"name": "r²SCAN, by Fröhlich's model and Feynman's solution of it, from the band masses, the Born charges and the vibrations at Γ", "program": "dft", "known_error": "In our tests on six simple semiconductors and halides, the electrons' coupling lay within 20% of the value that follows from measurements in five (listed by Devreese, arXiv:cond-mat/0004497) and was half of it in CuCl (whose measured phonon we took from memory), and holes, edges of d or f bands and compounds of Pb, Bi or Po weren't tested."}, "notes": ["Masses are in electron masses, at the polar phonons' energy from each band edge, and α is the Fröhlich coupling. The model leaves out short-range forces, which can trap a carrier whatever its α."], "caution": "Some of these results are doubtful; see the notes after them.", "structure": {"cell": {"a": 8.599, "b": 5.093, "c": 9.133}, "sites": [["Ba", "4c", 0.0276, 0.25, 0.1766], ["Ca", "4c", 0.1417, 0.25, 0.5759], ["Ge", "4c", 0.2825, 0.25, 0.8931]], "relaxed_in": "r²SCAN", "starting_structure": "a calculated one from the Materials Project"}, "values": {"electron_frohlich_coupling": 0.602, "electron_polaron_binding_meV": 10, "electron_polaron_mass_m_e": 0.36, "hole_frohlich_coupling": 1.03, "hole_polaron_binding_meV": 18, "hole_polaron_mass_m_e": 1.0, "mean_longitudinal_polar_phonon_meV": 17}, "ground_state": {"method": "r²SCAN", "program": "dft", "energy_above_hull_meV_per_atom": 0, "magnetic_order": "none"}, "notes_on_the_results": {"notes": ["ε∞ is 14.24 and ε₀ is 29.7, and 1/ε∞ − 1/ε₀, as a mean over directions, is 0.0364. The longitudinal polar modes that screen most lie between 13 and 24 meV.", "Electrons, at Γ: the conductivity mass is 0.32, and α uses ⟨√m⟩² = 0.34. Summed over the polar modes, α is 0.60, and with a mean phonon of 17 meV the length √(ħ/2mω) is 25.5 Å. The polaron is bound by 10.5 meV, and its mass is 0.36.", "Holes, at Γ: the conductivity mass is 0.79, and α uses ⟨√m⟩² = 1.0. Summed over the polar modes, α is 1.03, and with a mean phonon of 17 meV the length √(ħ/2mω) is 14.8 Å. The polaron is bound by 18.0 meV, and its mass is 1.0. With the band's anisotropy, the coupling is taken to add to the polaron's mass as α = 1.37 would in a round band. By direction and band, the masses run from about 0.36 to 2.8 or more, so one mass stands for them only roughly.", "With so narrow a calculated gap, ε∞ and a light band's mass can be far off, and the polarons' values with them.", "The remaining notes are on the crystal's structure and ground state.", "In r²SCAN, a gap as narrow as this crystal's is often half the real one, or less."]}, "run_times": {"this_property": ["r²SCAN DFPT Γ-point phonons, permittivity and Born charges with their ground state (12 atoms, 90 k-points, further k-points of its own for the field's response): 8.9 min on 4 vCPUs (Intel Xeon 6975P-C).", "r²SCAN single point with band energies (12 atoms, 60 k-points, bands at 56 k-points): 7 s on 16 vCPUs (AMD EPYC).", "Together these used 37 vCPU-minutes."]}}